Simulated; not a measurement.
{"formula": "Sc2NbZn6", "space_group": "P6/mmm", "property": "Bader charges", "method": {"name": "r²SCAN, with Bader's analysis of the density", "program": "our DFT code", "known_error": "In our tests on over 100 crystals, our DFT code's and VASP's mean charges of an element differed by 0.01 e in the median, and by about 0.3 e at most, in perchlorates, where our DFT code's match a calculation with all the electrons."}, "notes": ["A Bader charge is not an oxidation state: in a salt it's usually smaller, and in an alloy it also counts how the atoms share the space.", "Our own script averages the atoms' charges, and gives any maximum of the density on a bond between two like atoms of a non-metal or metalloid to those atoms.", "Electrons between the atoms, as in an electride, count as an atom's unless the density has a maximum there."], "structure": {"cell": {"a": 7.407, "c": 3.089}, "sites": [["Sc", "2c", "1/3", "2/3", 0], ["Nb", "1a", 0, 0, 0], ["Zn", "6k", 0.3298, 0, 0.5]], "relaxed_in": "r²SCAN", "starting_structure": "a calculated one from the Alexandria database"}, "values": {"mean_charges_e": {"Sc": 1.5, "Nb": 0.84, "Zn": -0.64}, "mean_basin_volumes_Å3": {"Sc": 11.6, "Nb": 16.9, "Zn": 17.8}}, "ground_state": {"method": "r²SCAN", "program": "our DFT code", "energy_above_hull_meV_per_atom": 49, "magnetic_order": "none"}, "run_times": {"this_property": ["Our DFT code, r²SCAN single point with Bader charges (9 atoms, 784 k-points): 26 s on 4 vCPUs (AMD EPYC)."]}}